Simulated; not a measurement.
{"formula": "Mg2MnNpO8", "space_group": "Cmmm", "property": "magnetic ground state among collinear orders", "method": {"name": "r²SCAN", "program": "dft", "known_error": "On insulators without a U in our tests, it told rightly whether a magnet has a net moment or is an antiferromagnet in 124 of 135, missed measured ordered moments by 0.4 μB on average, and gave an order to 9 of 22 that really have none."}, "notes": ["The moments are spins alone, and a site's is that within a sphere whose radius is about 0.4 of its atom's shortest bond.", "A label such as O1 counts that element's sites, in the structure's order.", "The values with spin–orbit coupling rest on a further run, with no atom moved and the spins started along c. All the others leave it out."], "caution": "Some of these results are doubtful; see the notes after them.", "structure": {"cell": {"a": 6.411, "b": 6.675, "c": 6.201}, "sites": [["Mg", "4k", 0, 0, 0.2343], ["Mn", "2b", 0.5, 0, 0], ["Np", "2c", 0.5, 0, 0.5], ["O", "4g", 0.2221, 0, 0], ["O", "4h", 0.2012, 0, 0.5], ["O", "8n", 0, 0.3123, 0.2354]], "relaxed_in": "r²SCAN", "starting_structure": "a calculated one from the Alexandria database"}, "values": {"magnetic_order": "ferromagnetic", "kind_of_order_is_decided_in_this_method": true, "net_moment_μB_per_formula_unit": 2.0, "magnetisation_T": 0.18, "site_moments_μB": {"Mn": 2.09, "Np": 0.07, "O1": -0.22}, "with_spin_orbit": {"sizes_of_spin_moments_μB": {"Mn": 2.09, "O": {"from": 0.0, "to": 0.22}}, "net_spin_moment_μB_per_formula_unit": 1.99}, "without_it_on_the_same_k_points": {"sizes_of_spin_moments_μB": {"Mn": 2.09, "O": {"from": 0.0, "to": 0.22}}, "net_spin_moment_μB_per_formula_unit": 2.0}, "list_of_orders": [{"order": "parallel spins", "energy_meV_per_magnetic_atom": 0}, {"order": "spins opposed in none of the Mn–Mn pairs at 4.63 Å and half at 6.20 Å", "energy_meV_per_magnetic_atom": 3.0}, {"order": "spins opposed in none of the Mn–Mn pairs at 4.63 Å and all at 6.20 Å", "energy_meV_per_magnetic_atom": 6.1}, {"order": "spins opposed in half of the Mn–Mn pairs at 4.63 Å and none at 6.20 Å", "energy_meV_per_magnetic_atom": 11.4}, {"order": "spins opposed in all of the Mn–Mn pairs at 4.63 Å and none at 6.20 Å", "energy_meV_per_magnetic_atom": 19.9}]}, "ground_state": {"method": "r²SCAN", "program": "dft", "energy_above_hull_meV_per_atom": 146}, "notes_on_the_results": {"notes": ["By their coarse meshes of k-points, the list's energies can be several meV off.", "This is the lowest state found from 12 collinear starts. The list's distances and energies, per Mn, are from rougher runs with fewer k-points, on the structure relaxed from parallel spins. With the full k-points, and relaxed only where that promised a gain, the best other state of short period (spins opposed in none of the pairs at 4.63 Å and all at 6.20 Å) lies 6.1 meV per Mn higher. An order that turns over less often, as with two layers up and two down, or unevenly, as with one spin in four, lies closer to parallel spins, at +3.0 meV per Mn with the full k-points, but isn't counted as the best other state. The list leaves out further states, from +17.5 up.", "Without a U, the gap in r²SCAN of a compound with moments on an open d shell can be several times too narrow."]}}